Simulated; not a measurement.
{"formula": "HfP", "space_group": "P6_3/mmc", "property": "plasma frequency and Fermi velocity", "method": {"name": "r²SCAN", "program": "The DFT code and BoltzTraP2 26.3.1", "known_error": "In our tests on 28 metals, its plasma frequencies missed the measured ones by 13% in the median and were mostly too high, most of all in the magnets Fe and FeSn, at 1.7 and 2.6 times the measured."}, "notes": ["BoltzTraP2 interpolated the bands from 720 irreducible k-points. The sums over the Fermi surface are at 300 K, without spin–orbit coupling. The plasma frequency is Drude's, unscreened. All electrons are taken to have one mean free path λ, which isn't calculated. Correlations that make electrons heavier are left out."], "structure": {"cell": {"a": 3.665, "c": 12.349}, "sites": [["Hf", "4f", "1/3", "2/3", 0.6162], ["P", "2a", 0, 0, 0], ["P", "2c", "1/3", "2/3", 0.25]], "relaxed_in": "r²SCAN", "starting_structure": "a calculated one from the Materials Project"}, "values": {"plasma_frequency_eV": 3.3, "rms_fermi_velocity_1e5_m_per_s": 5.23, "resistivity_times_mean_free_path_1e-16_ohm_m2": 26.0, "lowest_plasma_frequency_eV": 2.49, "highest_plasma_frequency_eV": 3.64, "resistivity_times_mean_free_path_along_best_axis_1e-16_ohm_m2": 22.2, "resistivity_times_mean_free_path_along_worst_axis_1e-16_ohm_m2": 39.3}, "ground_state": {"method": "r²SCAN", "program": "dft", "energy_above_hull_meV_per_atom": 0, "magnetic_order": "none"}, "notes_on_the_results": {"notes": ["The plasma frequency is 3.64 eV in the ab plane and 2.49 along c, with a root mean square of 3.30.", "The resistivity times λ is 22.2 × 10⁻¹⁶ Ω m² in the ab plane and 39.3 along c, with a harmonic mean of 26.0."]}, "run_times": {"this_property": ["r²SCAN single point with band energies, 2 runs (8 atoms, 484 k-points): 13 s (bands at 63 k-points) and 19 s (bands at 148 k-points) on 4 vCPUs (AMD EPYC).", "r²SCAN single point with band energies, 5 runs (8 atoms, 484 k-points): from 10 s (bands at 320 k-points) to 17 s (bands at 720 k-points) on 16 vCPUs (AMD EPYC), summing to 64 s.", "BoltzTraP2, band interpolation and Boltzmann transport, 4 runs (8 atoms, 7 bands): from 6 s (148 irreducible k-points) to 9 s (720 irreducible k-points) on 4 vCPUs (Intel Xeon), summing to 28 s.", "Together these used 21 vCPU-minutes."]}}